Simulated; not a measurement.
{"formula": "Cs2LiVS4", "space_group": "Fddd", "property": "relaxed structure and formation energy", "method": {"name": "r²SCAN+rVV10", "program": "dft", "known_error": "On compounds with a large volume per atom in our tests, it missed measured formation enthalpies by 0.06 eV per atom and volumes by 1.7% on average. Its competing phases and elements may have used one too. Put on one zero, their energies agreed within 0.13 meV per atom in nine of ten, but about one magnetic run in fifty ended in another state."}, "notes": ["A learned potential took the relaxation's first steps, and DFT finished it. No distortion of lower symmetry was looked for, except any that an order of spins or orbitals brings, so the crystal may be unstable against one.", "The hull is built from a list of measured and predicted phases of these elements, in the same method. Most of those were relaxed by a learned potential and then loosely by DFT, which in a few left the potential's cell as it was.", "In our tests the cohesive energies of 22 transition metals missed by 0.4 eV per atom on average, and a compound carries its elements' errors in proportion.", "The formation energy is relative to bcc Cs, bcc Li, bcc V and orthorhombic S₈.", "Our list of phases has no other structure of this formula, so none was compared.", "The gap in r²SCAN+rVV10 is typically 20 to 30% too narrow, by our tests."], "values": {"formation_energy_eV_per_atom": -1.421, "energy_above_hull_meV_per_atom": 0, "cohesive_energy_eV_per_atom": 3.97, "band_gap_eV": 1.83, "gap_is_direct": true, "least_direct_gap_eV": 1.83, "density_g_per_cm3": 3.13, "volume_Å3_per_atom": 30.0, "magnetic_order": "none", "dimensions_of_bonding": 3, "is_polar": false, "nearest_neighbours_Å": {"V–S": 2.15, "Li–S": 2.4, "Cs–S": 3.52}, "neighbours": {"Cs": "8 S at 3.52 to 3.83 Å", "Li": "4 S at 2.40 Å [LiS₄ tetrahedron, angles 93 to 118°]", "V": "4 S at 2.15 Å [VS₄ tetrahedron]", "S": "1 V at 2.15 Å, 1 Li at 2.40 Å and 4 Cs at 3.52 to 3.83 Å"}, "shortest_distances_of_other_pairs_Å": {"Li–V": 2.92}, "lowest_mixture_of_other_formulas": [{"formula": "Cs3VS4", "space_group": "Pnma", "share_of_atoms": 0.667, "formation_energy_eV_per_atom": -1.453, "structure_is_from": "the Materials Project"}, {"formula": "Li2S", "space_group": "Fm-3m", "share_of_atoms": 0.15, "formation_energy_eV_per_atom": -1.511, "structure_is_from": "the Materials Project"}, {"formula": "LiVS2", "space_group": "P-3m1", "share_of_atoms": 0.1, "formation_energy_eV_per_atom": -1.38, "structure_is_from": "the Materials Project"}, {"formula": "VS4", "space_group": "C2/c", "share_of_atoms": 0.083, "formation_energy_eV_per_atom": -0.661, "structure_is_from": "the Materials Project"}], "energy_above_that_mixture_meV_per_atom": -32}, "measured": ["Measured at an unlisted temperature: a = 5.832 Å, b = 13.609 Å and c = 24.177 Å (Journal of Solid State Chemistry 178, 194, 2005; COD 1535637). The relaxed volume is 0.1% larger. In the measured cell, the relaxed fractional coordinates put every atom within 0.01 Å of its measured place.", "Measured: volume 29.98 Å³/atom (diffraction)."], "structure": {"origin_choice": 2, "cell": {"a": 5.831, "b": 13.601, "c": 24.207}, "sites": [["Cs", "16g", 0.125, 0.125, 0.4475], ["Li", "8a", 0.125, 0.125, 0.125], ["V", "8b", 0.125, 0.125, 0.625], ["S", "32h", 0.0921, 0.2847, 0.9257]], "relaxed_in": "r²SCAN+rVV10", "before_relaxation": {"source": "a measured one from the Crystallography Open Database", "space_group": "Fddd", "origin_choice": 2, "cell": {"a": 5.832, "b": 13.609, "c": 24.177}, "sites": [["Cs", "16g", 0.125, 0.125, 0.4476], ["Li", "8a", 0.125, 0.125, 0.125], ["V", "8b", 0.125, 0.125, 0.625], ["S", "32h", 0.0923, 0.2843, 0.9259]]}}, "notes_on_the_results": {"notes": ["Through its 4 S, Li shares edges with 2 V. Through its 4 S, V shares edges with 2 Li. That count leaves out Cs.", "The relaxed crystal is itself among the listed phases, one from the Materials Project, and the Materials Project or the COD lists a sample in its space group.", "No moments survive from a start with parallel spins.", "The band gap is direct, at Γ."]}, "run_times": {"relaxation_and_ground_state": ["r²SCAN+rVV10 single point (16 atoms, 20 k-points, spin-polarised): 20 s on 4 vCPUs (AMD EPYC).", "r²SCAN+rVV10 single point (16 atoms, 80 k-points): 6 s on 16 vCPUs (AMD EPYC).", "r²SCAN+rVV10 relaxation (16 atoms, 20 k-points, 6 steps): 9 s on 16 vCPUs (AMD EPYC).", "r²SCAN+rVV10 single point with band energies (16 atoms, 20 k-points, bands at 63 k-points): 9 s on 16 vCPUs (AMD EPYC).", "r²SCAN+rVV10 single point with band energies (16 atoms, 20 k-points, bands at 5 k-points): 12 s on 4 vCPUs (AMD EPYC).", "Together these used 8.5 vCPU-minutes."]}}